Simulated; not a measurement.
{"formula": "SrIrSi", "space_group": "Cmce", "property": "optical response and colour of a metal", "method": {"name": "r²SCAN", "program": "dft", "known_error": "In our tests on 21 metals, its reflectance near 633 nm missed the measured one by 4 percentage points in the median, but by 19 to 28 in copper, TiN and AuAl₂, and in an earlier test by 38 in VN."}, "notes": ["The spectrum is that of independent particles, without local fields or spin–orbit coupling. The free electrons' damping isn't calculated, but taken as 0.1 eV. The transitions between bands are smeared by 0.1 eV, and their lifetimes, which would smooth peaks and dips, are left out.", "A reflectance is a flat surface's at normal incidence, and the colour is that of its mirror reflection in daylight. They and ε are means over polarisations. The film is free-standing and has that mean ε, and the sunlight is AM1.5G. The sphere is far smaller than the wavelength, and a value for a range is a mean over photon energy.", "The lowest plasmon is taken as the first energy at which ε₁ rises through zero with an ε₂ under 2, or under 5 if that zero is sharp. The strongest peak of energy loss can lie far higher. Over 8 eV ε₁ often grazes zero, so the plasmon can be many eV wide, and another zero could have counted. Its energy hasn't been tested against measurement."], "caution": "The crystal's structure or ground state is in some doubt; see the notes after the results.", "values": {"unscreened_plasma_energy_of_free_electrons_eV": 3.16, "least_unscreened_plasma_energy_over_polarisations_eV": 0.82, "polarisation_of_plasmon_and_onset": "along c", "lowest_plasmon_eV": 13.75, "interband_onset_eV": null, "reflectance_percent": {"450 nm": 36, "550 nm": 40, "633 nm": 47, "650 nm": 48}, "permittivity_at_633_nm": {"ε1": -1.9, "ε2": 8.8}, "interband_ε2": {"0.5 eV": 23, "0.75 eV": 34, "1 eV": 21, "1.25 eV": 14, "1.5 eV": 13, "2 eV": 8.1, "3 eV": 7.6, "5 eV": 5.4}, "plasmonic_quality_−ε1/ε2_at_633_nm": 0.21, "colour_CIELAB": {"L*": 70, "a*": 3, "b*": 6, "C*": 7}, "sunlight_absorbed_by_an_opaque_piece_percent": 53, "daylight_through_a_10_nm_film_percent": 50, "width_of_hyperbolic_range_eV": 0.05, "absorption_of_a_small_sphere_in_water_um2_per_um3": {"400 to 700 nm": 22, "700 to 1350 nm": 6.4}, "mean_interband_ε2_from_800_to_2500_nm": 22}, "structure": {"cell": {"a": 9.616, "b": 7.778, "c": 7.775}, "sites": [["Sr", "8d", 0.1902, 0, 0], ["Ir", "8f", 0, 0.1287, 0.3709], ["Si", "8f", 0, 0.1668, 0.6663]], "relaxed_in": "r²SCAN", "starting_structure": "a calculated one from the Alexandria database"}, "ground_state": {"method": "r²SCAN", "program": "dft", "energy_above_hull_meV_per_atom": 0, "magnetic_order": "none"}, "notes_on_the_results": {"notes": ["The free electrons' plasma energy is 3.16 eV (0.8 along a, 3.6 along b and 4.0 along c). The plasmon is given for light polarised along c, where the crystal conducts best. That polarisation's ε₁ first rises through zero at 2.65 eV, but with an ε₂ of 7.1 that is too damped to count as a plasmon. The lowest zero that is sharp, or has little loss, is the plasmon at 13.75 eV.", "Up to 8 eV, the mean ε₂ of the transitions between bands has local peaks of 38 at 0.8 eV, 8.7 at 2.8 eV and 5.8 at 6.2 eV. For light polarised along c, the ε₂ of the transitions between bands is already over 1 at 0.3 eV, the lowest energy that is looked at, so no onset is given. A clear window, in which it stays under 1 just above the plasmon, is looked for only where the plasmon lies under 5 eV.", "At 633 nm, by axis, ε is 7.3 + 3.6i along a, −6.4 + 11i along b and −6.6 + 12i along c. Depending on the polarisation, it reflects 24% along a, 59% along b and 59% along c, a contrast of 35 points.", "The absorption of a small sphere of it in water has no strong, clear peak between 0.5 and 5 eV, but rises to 52 μm² per μm³ by 5 eV. The sphere's plasmon needs ε₁ near −3.5 and a small ε₂.", "From 0.38 eV to 0.43 eV the crystal is hyperbolic: ε₁ is negative for one polarisation and positive for another, and in both larger in size than ε₂. The loss matters least at 0.40 eV, where ε is 5.0 + 4.1i along a, −59 + 67i along b and −61 + 50i along c. Its lower end is set by the positive ε₁, and just beyond it ε is 4.4 + 4.8i along a. Its upper end is set by the negative ε₁, and just beyond it ε is −44 + 46i along c.", "The remaining notes are on the crystal's structure and ground state.", "The crystal's relaxation moved far from the starting structure.", "The crystal's relaxation began in space group P2_1/c with 12 atoms in the primitive cell, and ended within 0.03 Å of the higher symmetry of space group Cmce."]}, "run_times": {"this_property": ["r²SCAN single point with independent-particle optics (12 atoms, 192 k-points, 96-point k-mesh for the optics, 185 bands, k·p interpolation between the k-points): 60 s on 16 vCPUs (Intel Xeon)."]}}